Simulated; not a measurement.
{"material": "amorphous SiO₂/largely crystalline HfO₂ with an oxide layer of 75% Ta and 25% Be", "family": "dipole layers between amorphous silica and largely crystalline hafnia", "design": {"dopant": "Ta", "codopant": "Be", "share": 25}, "added_cations_1e14_per_cm2": {"Be": 1.81, "Ta": 5.44}, "method": "Learned potentials made this structure. NEP89 quenched the two films, and PET-MAD relaxed them, and then, with every mass set to 25 u, melted the middle of the stack at 5000 K, held it at 3200 K for 4.5 ps, cooled it to 1400 K in 9 ps and then to 100 K, and relaxed it. r²SCAN at 500 eV (PAW, Γ point, dipole correction) then relaxed it for up to 12 steps, towards 0.12 eV/Å. Atoms tagged 0 stayed where the potentials put them, and those tagged 2 moved as one body. The undoped stacks' and crystalline oxides' values were calculated beforehand in the DFT code, with the same PAW files. A threshold shift is the vacuum step of a blank, which is the same stack with a layer of HfO₂, less this stack's.", "check_against_measurements": "This method missed its check: for six elements, differences between mean shifts were 0.32 V off, where 0.25 was allowed and predicting no change gives 0.44. That supports a large change's direction, and not its size. The other quantities are unchecked. No measured shift was compared for Be.", "limits": "There is no silicon channel, gate metal or fixed charge, and the layer was put at the interface by hand. The potentials have no explicit long-range electrostatics. PET-MAD's energies favour large dipoles more than r²SCAN's do, so it probably exaggerates differences between layers. The slab's free faces can set its gap. The melt's height is fixed by an assumed volume for each oxide, which the added thickness mostly repeats.", "note": "This is one small glass. Its step scatters from glass to glass by 0.6 to 1.2 V, depending on the layer, so only the mean of many is a prediction. A state's shares are as the DFT code divides it among the atoms, and another division would give other shares.", "zero_of_the_shifts": "The blank only adds HfO₂ to HfO₂, which should shift nothing, yet its vacuum step lies 0.26 ± 0.05 V from that of the stack with no layer, for an unknown cause. So the zero of these shifts is unsure by about that much, and those from the blank were mostly more negative than the measured ones. This layer's mean shift is negative from the blank and positive from the stack with no layer, so the calculation doesn't show which way it moves a threshold.", "threshold_shift_of_all_cells_V": {"mean": -0.051, "standard_error": 0.069, "cells": 128, "mean_from_the_stack_with_no_layer": 0.214}, "r2SCAN": {"vacuum_step_hafnia_less_silica_eV": -1.783, "slab_gap_eV": 4.055, "highest_filled_state_shares": {"O": 0.93, "Si": 0.04, "Hf": 0.0, "Be": 0.02, "Ta": 0.01}, "lowest_empty_state_shares": {"O": 0.35, "Si": 0.01, "Hf": 0.11, "Be": 0.0, "Ta": 0.52}, "threshold_shift_V": -0.22, "largest_force_left_eV_per_angstrom": 0.056, "dopants": {"Be": {"effective_coordination_number": 2.84, "oxygen_bond_angstrom": 1.533, "share_of_its_oxygens_on_Si": 0.5, "share_of_its_oxygens_on_Hf": 0.17}, "Ta": {"effective_coordination_number": 4.76, "oxygen_bond_angstrom": 1.926, "share_of_its_oxygens_on_Si": 0.36, "share_of_its_oxygens_on_Hf": 0.44}}, "Si_O_Si_bridges": 42, "oxygens_on_one_Si": 12, "O_O_bonds": 0}, "structure_from_the_learned_potentials": {"cell_angstrom": [10.5, 10.5, 30.0], "elements": "O O Si O Si Si Si O O O O Si O O O O O O O Si O Si O Si O Si Si O O Si O Si O O O O O Si O O Si O Si Si O O Si O O O O Si Si O O O Si O Si O O O O O O O O Si O Si Si O Hf O O Hf O Hf O O Hf O Hf O O O O O Hf Hf O O Hf O O O O Hf O O Hf O O O O O O O Hf Hf O O O O Hf O Hf O Hf Hf O O Hf Hf Hf O O Hf O O Hf O Hf O O O O Hf O Hf O O O O Be O O Be Ta O O O Ta O O O O Ta Ta O O Ta O O Ta O O O O", "tags": "0111000110110110100101010110110110111100010001011111101100011000100111012211111112222121122112112121121111221221212222211222112122222111221121211111111111111111111111111", "positions_angstrom": [[1.367, 3.552, 9.286], [1.848, 2.586, 11.75], [6.828, 4.934, 9.814], [3.527, 2.382, 13.787], [2.68, 0.043, 7.491], [1.785, 3.06, 7.79], [7.221, 2.867, 6.175], [2.371, 8.298, 13.382], [1.156, 6.217, 13.708], [1.906, 1.447, 7.723], [4.526, 6.965, 12.774], [3.779, 8.363, 12.589], [5.672, 4.278, 8.878], [9.082, 6.636, 17.601], [4.871, 4.368, 12.727], [3.459, 10.0, 8.837], [0.974, 5.043, 11.326], [0.466, 3.497, 6.865], [2.461, 7.602, 8.817], [7.842, 1.686, 14.001], [6.526, 1.433, 5.774], [0.037, 0.105, 13.494], [8.234, 2.994, 7.527], [7.672, 10.081, 10.766], [9.153, 5.465, 6.797], [5.526, 5.762, 12.393], [6.101, 10.002, 13.332], [6.089, 9.77, 7.008], [8.05, 1.137, 10.993], [1.644, 8.664, 14.782], [8.081, 5.749, 9.116], [10.42, 8.967, 11.052], [4.848, 5.488, 17.297], [5.876, 3.805, 6.388], [9.047, 0.648, 13.725], [0.384, 10.201, 11.976], [6.066, 5.91, 10.861], [0.907, 3.513, 10.824], [10.291, 7.312, 8.11], [7.688, 7.738, 7.585], [4.943, 3.433, 7.699], [6.962, 9.271, 14.485], [8.811, 6.591, 7.918], [9.366, 3.856, 6.645], [3.839, 0.305, 6.343], [3.638, 8.553, 10.982], [5.399, 0.698, 6.74], [0.325, 7.508, 11.578], [8.147, 2.942, 13.001], [6.511, 9.669, 11.797], [9.871, 4.929, 15.441], [0.289, 6.09, 12.327], [8.39, 2.678, 11.374], [5.242, 8.067, 8.798], [7.441, 3.689, 10.616], [6.8, 5.976, 13.377], [3.756, 8.474, 9.369], [8.5, 3.417, 5.255], [6.584, 8.789, 8.175], [1.202, 1.106, 13.917], [9.339, 5.572, 12.809], [1.533, 9.385, 7.195], [3.312, 3.668, 7.488], [7.314, 9.8, 9.224], [2.645, 2.334, 16.459], [0.505, 9.265, 9.587], [5.182, 1.82, 7.93], [7.538, 8.369, 15.688], [9.912, 2.931, 10.963], [2.015, 2.373, 13.352], [1.046, 8.33, 8.373], [8.822, 9.006, 11.083], [8.442, 9.682, 23.21], [4.944, 0.618, 24.737], [3.367, 4.665, 15.073], [1.344, 0.18, 19.47], [1.293, 10.269, 17.466], [8.424, 0.196, 19.418], [10.146, 1.383, 19.15], [8.642, 6.874, 20.558], [10.182, 2.872, 20.594], [10.189, 5.55, 22.929], [1.437, 4.431, 23.214], [3.192, 0.294, 22.926], [3.19, 5.542, 22.919], [9.944, 9.284, 18.986], [10.192, 0.3, 22.918], [8.635, 3.825, 17.712], [4.997, 5.515, 19.445], [6.691, 7.018, 24.311], [1.439, 0.616, 24.739], [6.675, 6.604, 19.091], [4.833, 10.494, 19.281], [1.437, 3.058, 24.688], [3.151, 9.349, 19.269], [6.683, 9.527, 19.189], [4.936, 3.06, 24.692], [8.348, 5.323, 19.105], [3.189, 3.016, 22.732], [1.092, 7.592, 15.962], [6.693, 2.806, 20.613], [8.438, 5.87, 24.745], [6.403, 1.072, 13.601], [1.642, 4.145, 20.996], [5.029, 6.902, 20.958], [1.431, 1.682, 20.894], [10.19, 8.273, 22.732], [6.69, 8.271, 22.728], [6.773, 8.027, 20.597], [10.191, 7.02, 24.316], [4.941, 5.869, 24.734], [4.954, 9.385, 21.078], [10.192, 3.024, 22.731], [3.301, 6.587, 19.176], [3.191, 7.015, 24.307], [3.191, 8.268, 22.723], [10.192, 1.766, 24.312], [6.692, 0.299, 22.92], [6.692, 1.764, 24.316], [3.183, 2.727, 20.574], [1.328, 9.41, 21.071], [8.442, 0.617, 24.738], [1.44, 9.682, 23.21], [3.191, 1.765, 24.316], [1.609, 5.456, 19.312], [4.922, 4.131, 21.055], [8.44, 8.312, 24.684], [3.235, 7.949, 20.684], [4.94, 8.31, 24.681], [8.443, 3.058, 24.686], [4.94, 4.427, 23.213], [6.692, 5.546, 22.922], [8.441, 4.434, 23.216], [3.006, 1.305, 18.941], [7.101, 1.578, 18.506], [8.468, 9.417, 21.077], [1.443, 8.31, 24.682], [4.942, 9.681, 23.21], [5.023, 1.61, 20.519], [10.313, 7.956, 20.646], [1.443, 5.869, 24.74], [10.285, 4.551, 19.41], [6.686, 3.02, 22.735], [8.339, 1.623, 20.856], [4.062, 3.796, 13.822], [7.811, 2.125, 15.554], [8.331, 4.159, 20.983], [6.082, 6.033, 16.488], [3.637, 4.01, 16.854], [7.052, 4.879, 15.876], [8.62, 7.316, 14.962], [0.685, 7.261, 18.755], [2.89, 0.506, 16.762], [0.198, 9.318, 14.45], [4.557, 9.577, 13.334], [5.223, 2.964, 16.78], [1.464, 6.787, 20.995], [7.143, 2.961, 17.114], [10.166, 8.056, 17.314], [3.314, 4.02, 18.928], [1.174, 3.568, 14.116], [8.275, 5.583, 14.449], [2.694, 9.74, 15.39], [6.383, 7.498, 16.333], [1.197, 5.066, 15.196], [1.785, 4.995, 17.096], [4.62, 0.072, 17.26], [8.598, 9.142, 16.697], [6.536, 4.069, 18.994]]}, "structure_after_r2SCAN": {"cell_angstrom": [10.5, 10.5, 30.0], "elements": "O O Si O Si Si Si O O O O Si O O O O O O O Si O Si O Si O Si Si O O Si O Si O O O O O Si O O Si O Si Si O O Si O O O O Si Si O O O Si O Si O O O O O O O O Si O Si Si O Hf O O Hf O Hf O O Hf O Hf O O O O O Hf Hf O O Hf O O O O Hf O O Hf O O O O O O O Hf Hf O O O O Hf O Hf O Hf Hf O O Hf Hf Hf O O Hf O O Hf O Hf O O O O Hf O Hf O O O O Be O O Be Ta O O O Ta O O O O Ta Ta O O Ta O O Ta O O O O", "tags": "0111000110110110100101010110110110111100010001011111101100011000100111012211111112222121122112112121121111221221212222211222112122222111221121211111111111111111111111111", "positions_angstrom": [[1.367, 3.552, 9.286], [1.908, 2.48, 11.71], [6.856, 4.901, 9.81], [3.694, 2.311, 13.677], [2.68, 0.043, 7.491], [1.785, 3.06, 7.79], [7.221, 2.867, 6.175], [2.529, 8.27, 13.374], [1.35, 6.169, 13.7], [1.906, 1.447, 7.723], [4.763, 7.024, 12.815], [3.934, 8.368, 12.582], [5.672, 4.278, 8.878], [9.386, 6.576, 17.557], [4.926, 4.383, 12.669], [3.459, 10.0, 8.837], [1.178, 4.992, 11.356], [0.466, 3.497, 6.865], [2.461, 7.602, 8.817], [8.02, 1.629, 14.004], [6.526, 1.433, 5.774], [0.203, 0.034, 13.534], [8.234, 2.994, 7.527], [7.754, 10.061, 10.746], [9.153, 5.465, 6.797], [5.662, 5.749, 12.407], [6.244, 9.973, 13.354], [6.089, 9.77, 7.008], [8.178, 1.107, 10.965], [1.88, 8.634, 14.804], [8.081, 5.749, 9.116], [10.485, 8.914, 11.064], [5.117, 5.44, 17.273], [5.876, 3.805, 6.388], [9.207, 0.572, 13.733], [0.504, 10.091, 12.024], [6.165, 5.907, 10.871], [0.991, 3.478, 10.835], [10.291, 7.312, 8.11], [7.688, 7.738, 7.585], [4.943, 3.433, 7.699], [7.118, 9.198, 14.472], [8.811, 6.591, 7.918], [9.366, 3.856, 6.645], [3.839, 0.305, 6.343], [3.706, 8.53, 10.986], [5.399, 0.698, 6.74], [0.42, 7.451, 11.56], [8.263, 2.882, 12.991], [6.625, 9.669, 11.815], [10.101, 4.877, 15.413], [0.468, 6.043, 12.33], [8.459, 2.657, 11.352], [5.242, 8.067, 8.798], [7.466, 3.64, 10.602], [6.952, 5.819, 13.404], [3.756, 8.474, 9.369], [8.5, 3.417, 5.255], [6.584, 8.789, 8.175], [1.362, 1.056, 13.917], [9.521, 5.499, 12.797], [1.533, 9.385, 7.195], [3.312, 3.668, 7.488], [7.314, 9.8, 9.224], [2.97, 2.266, 16.422], [0.505, 9.265, 9.587], [5.182, 1.82, 7.93], [7.768, 8.311, 15.652], [9.971, 2.986, 10.975], [2.167, 2.305, 13.305], [1.046, 8.33, 8.373], [8.891, 8.971, 11.068], [8.804, 9.619, 23.179], [5.306, 0.555, 24.707], [3.603, 4.583, 15.05], [1.704, 0.143, 19.456], [1.625, 10.243, 17.471], [8.76, 0.154, 19.412], [10.491, 1.325, 19.15], [8.988, 6.825, 20.515], [10.529, 2.817, 20.569], [10.551, 5.487, 22.898], [1.8, 4.368, 23.183], [3.554, 0.231, 22.895], [3.552, 5.478, 22.889], [10.245, 9.233, 18.94], [10.554, 0.236, 22.887], [8.971, 3.731, 17.724], [5.325, 5.468, 19.417], [7.054, 6.954, 24.28], [1.802, 0.553, 24.708], [7.012, 6.54, 19.064], [5.202, 10.449, 19.25], [1.799, 2.995, 24.658], [3.512, 9.308, 19.236], [7.041, 9.463, 19.171], [5.299, 2.997, 24.662], [8.684, 5.256, 19.071], [3.552, 2.953, 22.701], [1.37, 7.528, 15.959], [7.035, 2.755, 20.584], [8.801, 5.807, 24.714], [6.562, 1.028, 13.677], [1.997, 4.098, 20.975], [5.371, 6.855, 20.924], [1.788, 1.638, 20.875], [10.552, 8.21, 22.701], [7.053, 8.208, 22.697], [7.121, 7.964, 20.566], [10.554, 6.957, 24.286], [5.303, 5.805, 24.703], [5.309, 9.335, 21.045], [10.554, 2.96, 22.7], [3.628, 6.536, 19.162], [3.554, 6.952, 24.276], [3.553, 8.204, 22.692], [10.554, 1.703, 24.281], [7.055, 0.236, 22.89], [7.054, 1.701, 24.285], [3.535, 2.677, 20.546], [1.682, 9.353, 21.034], [8.804, 0.553, 24.707], [1.803, 9.618, 23.179], [3.553, 1.702, 24.286], [1.932, 5.414, 19.289], [5.272, 4.082, 21.025], [8.802, 8.249, 24.653], [3.573, 7.903, 20.649], [5.302, 8.246, 24.651], [8.805, 2.995, 24.655], [5.302, 4.364, 23.182], [7.054, 5.483, 22.891], [8.803, 4.37, 23.185], [3.363, 1.256, 18.911], [7.405, 1.522, 18.515], [8.83, 9.366, 21.054], [1.805, 8.247, 24.652], [5.304, 9.618, 23.179], [5.369, 1.564, 20.499], [10.652, 7.907, 20.611], [1.805, 5.806, 24.709], [10.623, 4.499, 19.4], [7.048, 2.956, 22.704], [8.684, 1.578, 20.847], [4.202, 3.729, 13.772], [8.073, 2.093, 15.548], [8.669, 4.11, 20.946], [6.353, 5.969, 16.492], [3.913, 3.958, 16.831], [7.337, 4.816, 15.942], [8.817, 7.263, 14.873], [0.988, 7.213, 18.731], [3.232, 0.445, 16.759], [0.415, 9.292, 14.542], [4.686, 9.601, 13.326], [5.511, 2.918, 16.803], [1.798, 6.736, 20.967], [7.436, 2.928, 17.119], [10.437, 8.019, 17.298], [3.626, 3.966, 18.9], [1.388, 3.528, 14.088], [8.481, 5.512, 14.429], [2.971, 9.675, 15.396], [6.646, 7.425, 16.327], [1.424, 5.015, 15.186], [2.062, 4.934, 17.081], [4.972, 0.007, 17.23], [8.854, 9.063, 16.648], [6.857, 4.021, 18.959]]}, "run_times": ["melt and quench of 2 cells with the learned potential PET-MAD, 64 runs (169 atoms): 2,091 to 5,476 s each on 4 vCPUs (AMD EPYC, Intel Xeon).", "r²SCAN relaxation, 128 runs (169 atoms): 141 to 1,250 s each on 16 vCPUs (AMD EPYC, Intel Xeon).", "HSE06 single point, 4 runs (169 atoms): 439 to 1,078 s each on 16 vCPUs (AMD EPYC, Intel Xeon)."]}